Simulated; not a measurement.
{"subject": "ZnO with Pb on 6.25% of the Zn sites (2.6×10²¹ cm⁻³)", "series": ["Dopants on 6.25% of the Zn sites of ZnO (2.6×10²¹ cm⁻³)", "Pb on Zn in ZnO"], "host": {"name": "ZnO", "space_group": "P6_3mc", "conventional_vectors_ang": {"a": [3.235, 0.0, 0.0], "b": [-1.618, 2.802, 0.0], "c": [0.0, 0.0, 5.212]}, "about": "Its lattice was relaxed beforehand in our DFT code, with r²SCAN.", "conduction_edge_at": "Γ", "valence_edge_at": "Γ"}, "cell": {"about": "One neutral dopant in a periodic cell with the undoped lattice, so the dopants form an ordered array, all of them substitutional, with no pairs, clusters or compensating defects. It doesn't show whether so much can be dissolved, or how much of it would be active in a real sample. In particular, one neutral dopant can't form a negative DX centre by taking another's electron.", "formula": "Zn15O16Pb", "nearest_dopants_apart_ang": 6.5, "vectors_ang": [[6.471, 0.0, 0.0], [3.235, 5.604, 0.0], [0.0, 0.0, 10.423]]}, "structure": {"method": "r²SCAN in VASP 6.6.1 (our patched build), on a k-mesh of 4×4×4, shifted off Γ, with our own optimiser. PBEsol first relaxed 6 starts with no symmetry in a cell of 72 atoms: the dopant on its site, with its neighbours moved out or in, with a bond broken in either of two ways, and shaken. r²SCAN then relaxed the lowest few there, each with the symmetry that it nearly had, and the best once more with no symmetry and a bond stretched. That search was repeated in a cell of 32 atoms, where free electrons cost more, and its best form, if new, was tried too. The lowest, and up to five others that might be lower at this concentration, were then relaxed in this cell. A form with less symmetry is taken only if it's lower by about 0.03 eV. In r²SCAN, a dopant whose valence differs from the replaced atom's began with a moment, and unless one is given lost it, or was lower without it. A hybrid's own relaxation, which wasn't run, might trap a carrier that this leaves free.", "known_error": "The search can miss a lower form for a dopant with two or more spare electrons. ", "site": "Zn site, beside 4 O", "point_group": "3m", "keeps_the_site's_symmetry": true, "dopant's_move_ang": 0.21, "bonds_ang": ["O 2.234", "O 2.234", "O 2.234", "O 2.451"], "the_replaced_atom's_bonds_ang": ["O 1.971", "O 1.971", "O 1.971", "O 1.978"], "atoms_near_the_dopant_ang": ["Pb 0.000 0.000 0.000", "O -1.731 -1.000 -0.997", "O 0.000 1.999 -0.997", "O 1.731 -1.000 -0.997", "O 0.000 0.000 2.451", "Zn -1.682 -0.971 2.520", "Zn 0.000 1.943 2.520", "Zn 1.682 -0.971 2.520"]}, "lattice_strain": {"method": "r²SCAN in VASP 6.6.1 (our patched build): the doped cell's stress, less the undoped cell's and corrected for the plane waves' cutoff and the forces left on its atoms, over the host's stiffness. This is the strain that would free the cell, to first order, averaged over the dopant's orientations. It includes the free carriers' own effect. The bands below are at the undoped lattice, and the gap's further change is the undoped host's under this strain, in r²SCAN.", "known_error": "Against measured lattices, for 17 dopants in Si, Ge, diamond, GaAs, GaSb and two oxides, the median error in the strain over the dopants' density was 0.25 Å³, or 9%, with every sign right, which passed our check. In those oxides, Nb's in SrTiO₃ was 1% too large, and Sn's in In₂O₃ 37% too small. It has no layered host.", "mean_linear_strain_percent": 1.141, "by_axis_percent": {"across c": 0.822, "along c": 1.78}, "linear_strain_over_the_dopants'_density_ang3": 4.31, "gap's_further_change_eV": -0.063}, "bands": {"method": "Each method is a self-consistent run in VASP 6.6.1 (our patched build) on the structure above, with a Gaussian smearing of 0.08 eV and no spin–orbit coupling. Our own script unfolds its orbitals by projecting them on the host's Bloch states. A doped cell's band edge is where most of the weight of the host's edge state has gone, so the dopant's own states may lie in the gap beyond it. Where the dopant splits degenerate states, an edge or valley is the mean of those that fold onto one k-point of the cell. Changes are from the same cell with no dopant, and an edge's own shift is against the mean potential at the cores of the host's atoms beyond the dopant's neighbours. A share on an atom is that of the weight within all the atoms' spheres. Carriers count as free where over half of their orbital (or 35%, if that gives a whole number of them) lies on the host's few states nearest the edge, or nearly all on its nearest dozen, and the edge itself holds some. Two filled orbitals that share one such state evenly count as one. The plane waves reach 430 eV, with the PAW files O_GW, Pb_d_GW and Zn_GW. HSE06 takes Pb_d for the dopant. Levels are from the doped cell's valence edge, and their ranges are over the k-points that were run. The dopant's own are the states with over a quarter of their weight on it, within the energies that were looked at. For these levels, an edge that isn't well defined is taken as the undoped cell's, aligned by the potential at the cores, or, in a cell with no free carriers or partly filled band, as its lowest empty level, if that is higher.", "known_error": "Which of a dopant's carriers are bound, and its own levels, weren't checked against measurements, and one dopant in a cell can't be a mixture of charge states. Mo on 6.25% of In₂O₃'s In sites has no free electrons here in HSE06, though measured Mo-doped films have 2 to 5×10²⁰ cm⁻³. In our tests on F in ZnO and Al in Si, a cutoff of 620 eV with finer grids moved the meta-GGAs' change of gap, Fermi level and mass by at most 1%. For Al in 54 atoms of Si, a finer k-mesh moved HSE06's by 3%, 1% and under 1%. The array's shape matters. For 147 dopants in two shapes of cell, scaled to one concentration, r²SCAN's change of gap differed by a median of 0.012 eV (28% of it), and for one in ten by over 0.04 eV, or more than its own size.", "HSE06, a screened hybrid": {"k_mesh": "3×3×3, through Γ", "spin": "It was run without spin.", "outcome": "It gives no free carriers.", "undoped_gap_eV": 2.514, "conduction_edge": {"note": "It isn't well defined, since the dopant spreads its weight over levels that lie well apart.", "split_between": [{"shift_eV": -2.131, "weight_percent": 38}, {"shift_eV": 0.896, "weight_percent": 54}]}, "valence_edge": {"shift_eV": 0.056, "weight_kept_percent": 79, "on_the_dopant_percent": 0.1}, "gap_between_the_cell's_filled_and_empty_bands_at_the_k_points_run_eV": 2.199, "conduction_band_at_the_level_that_one_electron_for_each_dopant_would_reach": {"slope_over_the_undoped_band's": 0.85, "with_only_the_seven_nearest_put_down_to_the_array": 0.78, "with_the_array's_own_slowing": 0.49, "weight_kept_percent": 59, "on_the_dopant_percent": 10.0, "mostly_in_its_shell": "p", "on_the_replaced_atom_when_undoped_percent": 2.7}, "impurity_bands_in_the_gap": [{"range_at_its_few_k_points_eV": [0.33, 1.16], "on_the_dopant_percent": 22, "on_its_neighbours_percent": 60, "can_hold_electrons": 2}], "dopant's_own_levels": [{"shell": "p", "lies": "in the conduction band", "mean_eV": 5.8, "range_eV": [5.71, 5.84], "filled_percent": 0, "on_the_dopant_percent": 37}], "energies_looked_at_eV": [-1.2, 6.9], "notes": ["Its k-mesh is too coarse to give a wide band's mean level or filling, and may part one such band into several entries."]}, "r²SCAN, a meta-GGA": {"k_mesh": "6×6×6, shifted off Γ", "spin": "It was run without spin.", "outcome": "It gives no free carriers.", "undoped_gap_eV": 1.232, "conduction_edge": {"note": "It isn't well defined, since the dopant spreads its weight over levels that lie well apart.", "split_between": [{"shift_eV": -1.496, "weight_percent": 12}, {"shift_eV": -1.237, "weight_percent": 33}, {"shift_eV": 0.964, "weight_percent": 46}]}, "valence_edge": {"shift_eV": 0.069, "weight_kept_percent": 77, "on_the_dopant_percent": 0.1, "split_between": [{"shift_eV": -0.501, "weight_percent": 8}, {"shift_eV": 0.069, "weight_percent": 77}]}, "gap_between_the_cell's_filled_and_empty_bands_at_the_k_points_run_eV": 1.415, "conduction_band_at_the_level_that_one_electron_for_each_dopant_would_reach": {"slope_over_the_undoped_band's": 0.89, "with_only_the_seven_nearest_put_down_to_the_array": 0.82, "with_the_array's_own_slowing": 0.54, "weight_kept_percent": 61, "on_the_dopant_percent": 9.3, "mostly_in_its_shell": "p", "on_the_replaced_atom_when_undoped_percent": 2.6}, "impurity_bands_in_the_gap": [{"mean_eV": 0.52, "range_eV": [0.0, 0.71], "filled_percent": 100, "on_the_dopant_percent": 21, "on_its_neighbours_percent": 54, "can_hold_electrons": 2}], "energies_looked_at_eV": [-1.2, 5.6]}, "TASK, a meta-GGA made for band gaps": {"k_mesh": "6×6×6, shifted off Γ", "spin": "It was run without spin.", "outcome": "It gives no free carriers.", "undoped_gap_eV": 2.068, "conduction_edge": {"note": "It isn't well defined, since the dopant spreads its weight over levels that lie well apart.", "split_between": [{"shift_eV": -1.959, "weight_percent": 30}, {"shift_eV": 0.809, "weight_percent": 57}]}, "valence_edge": {"shift_eV": 0.085, "weight_kept_percent": 77, "on_the_dopant_percent": 0.1, "split_between": [{"shift_eV": -0.507, "weight_percent": 8}, {"shift_eV": 0.085, "weight_percent": 77}]}, "gap_between_the_cell's_filled_and_empty_bands_at_the_k_points_run_eV": 2.111, "conduction_band_at_the_level_that_one_electron_for_each_dopant_would_reach": {"slope_over_the_undoped_band's": 0.85, "with_only_the_seven_nearest_put_down_to_the_array": 0.78, "with_the_array's_own_slowing": 0.52, "weight_kept_percent": 61, "on_the_dopant_percent": 11.0, "mostly_in_its_shell": "p", "on_the_replaced_atom_when_undoped_percent": 2.7}, "impurity_bands_in_the_gap": [{"mean_eV": 0.51, "range_eV": [0.02, 0.68], "filled_percent": 100, "on_the_dopant_percent": 22, "on_its_neighbours_percent": 56, "can_hold_electrons": 2}], "dopant's_own_levels": [{"shell": "p", "lies": "in the conduction band", "mean_eV": 5.24, "range_eV": [4.94, 5.36], "filled_percent": 0, "on_the_dopant_percent": 37}], "energies_looked_at_eV": [-1.2, 6.3]}, "LAK, a meta-GGA made for gaps and bonding": {"k_mesh": "6×6×6, shifted off Γ", "spin": "It was run without spin.", "outcome": "It gives no free carriers.", "undoped_gap_eV": 1.464, "conduction_edge": {"note": "It isn't well defined, since the dopant spreads its weight over levels that lie well apart.", "split_between": [{"shift_eV": -1.715, "weight_percent": 8}, {"shift_eV": -1.43, "weight_percent": 34}, {"shift_eV": 0.923, "weight_percent": 50}]}, "valence_edge": {"shift_eV": 0.075, "weight_kept_percent": 77, "on_the_dopant_percent": 0.1, "split_between": [{"shift_eV": -0.5, "weight_percent": 8}, {"shift_eV": 0.075, "weight_percent": 76}]}, "gap_between_the_cell's_filled_and_empty_bands_at_the_k_points_run_eV": 1.611, "conduction_band_at_the_level_that_one_electron_for_each_dopant_would_reach": {"slope_over_the_undoped_band's": 0.88, "with_only_the_seven_nearest_put_down_to_the_array": 0.81, "with_the_array's_own_slowing": 0.54, "weight_kept_percent": 62, "on_the_dopant_percent": 9.5, "mostly_in_its_shell": "p", "on_the_replaced_atom_when_undoped_percent": 2.7}, "impurity_bands_in_the_gap": [{"mean_eV": 0.52, "range_eV": [0.0, 0.7], "filled_percent": 100, "on_the_dopant_percent": 22, "on_its_neighbours_percent": 55, "can_hold_electrons": 2}], "dopant's_own_levels": [{"shell": "p", "lies": "in the conduction band", "mean_eV": 4.82, "range_eV": [4.64, 5.09], "filled_percent": 0, "on_the_dopant_percent": 35}], "energies_looked_at_eV": [-1.2, 5.8]}, "agreement": "The methods agree on the number of free carriers."}, "run_times": ["PBEsol relaxation of a doped cell in VASP, 12 runs (32 to 72 atoms): 101 to 1,106 s each on 8 vCPUs (AMD EPYC, Intel Xeon).", "r²SCAN relaxation of a doped cell in VASP, 4 runs (32 to 72 atoms): 1,553 to 5,409 s each on 32 vCPUs (AMD EPYC, Intel Xeon).", "r²SCAN relaxation of a doped cell in VASP, 5 runs (32 atoms): 891 to 3,264 s each on 16 vCPUs (AMD EPYC, Intel Xeon).", "r²SCAN bands of the doped cell in VASP (32 atoms): 518 s on 16 vCPUs (AMD EPYC).", "r²SCAN stress of the doped cell in VASP (32 atoms): 823 s on 16 vCPUs (AMD EPYC).", "r²SCAN stress of the undoped cell in VASP (32 atoms): 1,227 s on 16 vCPUs (AMD EPYC).", "r²SCAN bands of the undoped cell in VASP (32 atoms): 494 s on 16 vCPUs (AMD EPYC).", "TASK bands of the doped cell in VASP (32 atoms): 895 s on 16 vCPUs (AMD EPYC).", "TASK bands of the undoped cell in VASP (32 atoms): 482 s on 16 vCPUs (AMD EPYC).", "LAK bands of the doped cell in VASP (32 atoms): 638 s on 16 vCPUs (AMD EPYC).", "LAK bands of the undoped cell in VASP (32 atoms): 256 s on 16 vCPUs (AMD EPYC).", "HSE06 bands of the doped cell in VASP (32 atoms): 2,635 s on 32 vCPUs (AMD EPYC).", "HSE06 bands of the undoped cell in VASP (32 atoms): 2,194 s on 32 vCPUs (Intel Xeon)."]}